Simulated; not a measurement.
{"material": "amorphous Hf₅₉Al₃₆Zr₅ oxide", "family": "optical oxide films and glasses", "design": {"base": "Hf", "second": "Zr", "second_percent": 5, "third": "Al", "third_percent": 36, "fourth": null, "fourth_percent": 0}, "nominal_atomic_percent": {"Al": 12.77, "Hf": 20.92, "O": 64.54, "Zr": 1.77}, "method": "One cell of this glass, which learned potentials quenched from the melt and DFT then relaxed. One cell's values scatter about the glass's. Springs kept the hot anions from pairing. So fast a quench leaves more disorder than a real glass has, and the composition may really crystallise or unmix. VASP then calculated the cells in r²SCAN+rVV10 at one k-point, without spin. A learned potential proposes how the ions follow a strain or a field, and directions in which it slides are pinned. That can leave one cell's modulus a fifth too high. The moduli are Voigt's averages, an upper bound. Neighbours are counted within 1.32 times the cation's usual distance to its three nearest anions, and their means are over the cations. The mean bond length averages each kind of bond's median. The formation energy is from the elements' crystals and molecules, with no correction. The electrons' responses are plain r²SCAN's. The spectrum is of independent electrons on a finer mesh, with the empty bands raised by HSE06's shift. Tauc's line is fitted where α is 30,000 to 200,000 per cm, and no gap is given where it ends well below the cells' lowest transitions. The index is at 633 nm, from ε∞ in a finite field, with that spectrum's dispersion.", "check_against_measurements": {"summary": "Against measurements on dense films and bulk glasses of oxides and oxynitrides, this method's mean error, and its root-mean-square error in a change, were: density 1% low and 5% (45 cases); Young's modulus 18% low and 21% (29 cases); index 1% high and 3% (34 cases); dielectric constant κ 3% low and 37% (76 cases); Tauc gap 13% low and 23% (31 cases, and 1 with no value). Over amorphous materials of all sorts, they were 1% high and 2% for 50 bond lengths, and 1% high and 13% for 53 coordination numbers. No formation energy or thermal conductivity was compared.", "properties": {"density": {"bar": "met", "least_change_taken_as_resolved": "12%"}, "Young's modulus": {"bar": "missed, with an error in a change of 21% (23% among films), against a bar of 11% and 64% for predicting no change", "least_change_taken_as_resolved": "26%"}, "refractive index": {"bar": "missed, with an error in a change of 4.1% among films, against a bar of 3.5% and 19% for predicting no change", "least_change_taken_as_resolved": "7%"}, "dielectric constant κ": {"bar": "missed, with an error in a change of 37% (45% among films), against a bar of 15% and 90% for predicting no change", "least_change_taken_as_resolved": "57%"}, "Tauc gap": {"bar": "missed, with an error in a change of 23%, against a bar of 9% and 39% for predicting no change", "least_change_taken_as_resolved": "26%"}, "mean bond length": {"bar": "missed, with an error in a change of 2.7% among films, against a bar of 2% and 22% for predicting no change", "least_change_taken_as_resolved": "4%"}, "mean coordination number": {"bar": "missed, with an error in a change of 13% (15% among films), against a bar of 10% and 69% for predicting no change", "least_change_taken_as_resolved": "17%"}}}, "atoms_in_the_cell": {"Al": 12, "Hf": 21, "O": 64, "Zr": 2}, "density_g_per_cm3": 7.342, "youngs_modulus_gpa": 135.885, "mean_coordination": 5.743, "mean_bond_length_angstrom": 2.031, "formation_energy_ev_per_atom": -3.542, "static_dielectric_constant": 14.891, "refractive_index": 1.962, "tauc_gap_ev": 5.609, "bulk_modulus_gpa": 125.168, "shear_modulus_gpa": 51.508, "electronic_dielectric_constant": 3.75, "hse06_gap_between_levels_at_gamma_ev": 5.427, "failures": [], "structure_from_the_learned_potential": {"cubic_cell_side_angstrom": 10.631, "positions_angstrom": {"Al": [[0.732, 9.113, 1.79], [7.312, 3.64, 1.517], [9.6, 0.387, 5.644], [0.052, 8.401, 5.088], [9.042, 2.858, 3.759], [9.288, 7.569, 0.749], [2.855, 9.57, 9.653], [7.586, 6.496, 3.279], [1.126, 5.858, 0.054], [1.149, 0.849, 4.089], [6.35, 1.319, 5.164], [1.773, 0.87, 0.895]], "Hf": [[4.36, 6.618, 10.024], [5.704, 6.568, 6.705], [0.429, 3.864, 7.794], [3.416, 6.477, 2.668], [8.302, 2.051, 7.78], [8.884, 5.385, 5.962], [5.88, 4.202, 4.245], [4.623, 0.74, 8.015], [5.699, 9.2, 2.372], [0.061, 6.084, 3.076], [7.651, 9.211, 6.887], [9.758, 10.556, 9.823], [2.443, 6.754, 7.384], [3.001, 3.35, 5.779], [10.192, 7.599, 8.238], [10.033, 3.369, 0.279], [7.539, 5.913, 9.548], [1.394, 0.308, 7.405], [5.303, 3.851, 8.21], [6.471, 9.09, 9.895], [5.105, 1.205, 0.539]], "O": [[4.886, 4.698, 6.005], [3.322, 8.018, 8.949], [4.173, 8.182, 3.446], [8.248, 1.128, 9.599], [5.198, 2.215, 9.461], [4.592, 10.164, 9.788], [4.111, 5.634, 8.158], [1.933, 5.952, 3.725], [9.574, 4.516, 4.094], [7.028, 5.854, 5.008], [9.911, 0.738, 7.471], [1.008, 4.238, 9.711], [4.392, 4.921, 3.193], [1.994, 4.875, 6.637], [6.443, 10.237, 8.195], [6.96, 8.063, 3.26], [5.055, 7.97, 0.702], [6.609, 10.333, 0.848], [2.939, 10.595, 4.294], [0.309, 4.786, 1.401], [3.161, 10.007, 6.996], [8.861, 2.827, 1.982], [1.419, 2.303, 6.825], [9.285, 3.426, 6.514], [1.258, 6.726, 9.059], [5.194, 0.366, 6.14], [6.039, 7.379, 8.68], [9.537, 6.531, 9.887], [0.574, 8.366, 3.409], [5.718, 0.111, 3.83], [9.508, 3.228, 8.941], [8.954, 6.701, 2.23], [4.207, 10.526, 1.836], [1.04, 0.275, 2.426], [0.6, 9.509, 8.714], [2.905, 6.035, 0.685], [5.947, 2.543, 1.718], [2.577, 0.656, 9.037], [6.971, 4.959, 2.634], [2.178, 2.357, 4.161], [9.206, 9.273, 5.589], [7.546, 7.575, 0.172], [6.127, 8.414, 5.945], [8.629, 9.065, 8.837], [9.827, 6.797, 4.851], [3.858, 2.61, 7.379], [8.328, 7.22, 7.164], [3.151, 1.938, 1.223], [7.85, 0.653, 6.028], [0.925, 7.871, 6.586], [10.029, 1.512, 4.331], [6.992, 5.057, 7.708], [6.437, 2.463, 7.204], [10.223, 5.649, 7.421], [5.701, 5.04, 10.049], [0.289, 1.47, 0.076], [3.885, 7.41, 6.131], [4.794, 2.497, 4.671], [0.722, 10.394, 5.472], [0.579, 7.291, 1.165], [7.338, 2.69, 4.364], [8.107, 4.331, 0.094], [1.918, 9.718, 0.499], [9.76, 9.334, 0.825]], "Zr": [[3.857, 1.341, 3.223], [4.235, 9.374, 5.309]]}}, "structure_relaxed_by_dft": {"cubic_cell_side_angstrom": 10.608, "positions_angstrom": {"Al": [[0.736, 9.09, 1.788], [7.283, 3.633, 1.515], [9.589, 0.383, 5.639], [0.049, 8.377, 5.078], [9.02, 2.836, 3.752], [9.272, 7.543, 0.752], [2.856, 9.546, 9.627], [7.57, 6.494, 3.287], [1.121, 5.831, 0.055], [1.16, 0.84, 4.077], [6.335, 1.333, 5.167], [1.784, 0.86, 0.875]], "Hf": [[4.355, 6.599, 10.005], [5.688, 6.56, 6.688], [0.422, 3.855, 7.769], [3.39, 6.468, 2.656], [8.276, 2.038, 7.761], [8.85, 5.359, 5.952], [5.863, 4.192, 4.228], [4.624, 0.752, 7.985], [5.687, 9.19, 2.372], [0.053, 6.051, 3.076], [7.627, 9.206, 6.885], [9.734, 10.537, 9.816], [2.441, 6.74, 7.371], [2.986, 3.349, 5.754], [10.169, 7.584, 8.219], [9.99, 3.349, 0.268], [7.54, 5.905, 9.5], [1.394, 0.299, 7.397], [5.285, 3.849, 8.175], [6.471, 9.071, 9.878], [5.1, 1.208, 0.525]], "O": [[4.862, 4.689, 5.986], [3.327, 7.999, 8.927], [4.172, 8.161, 3.437], [8.245, 1.166, 9.613], [5.214, 2.222, 9.428], [4.59, 10.148, 9.757], [4.098, 5.626, 8.139], [1.926, 5.933, 3.737], [9.553, 4.496, 4.087], [6.998, 5.852, 5.0], [9.886, 0.733, 7.471], [0.997, 4.222, 9.687], [4.375, 4.922, 3.181], [1.987, 4.861, 6.634], [6.46, 10.263, 8.196], [6.964, 8.069, 3.266], [5.055, 7.958, 0.696], [6.599, 10.317, 0.845], [2.942, 10.586, 4.282], [0.294, 4.764, 1.396], [3.161, 9.995, 6.988], [8.829, 2.806, 1.976], [1.413, 2.286, 6.802], [9.265, 3.399, 6.491], [1.258, 6.705, 9.038], [5.2, 0.35, 6.127], [6.027, 7.369, 8.657], [9.536, 6.509, 9.873], [0.58, 8.342, 3.406], [5.705, 0.127, 3.813], [9.466, 3.247, 8.909], [8.934, 6.686, 2.232], [4.193, 10.502, 1.82], [1.044, 0.271, 2.411], [0.598, 9.477, 8.704], [2.894, 6.014, 0.681], [5.907, 2.543, 1.753], [2.562, 0.661, 9.034], [6.962, 4.952, 2.637], [2.168, 2.366, 4.131], [9.197, 9.245, 5.616], [7.535, 7.548, 0.168], [6.116, 8.399, 5.934], [8.599, 9.052, 8.833], [9.777, 6.787, 4.843], [3.839, 2.606, 7.361], [8.293, 7.194, 7.187], [3.157, 1.936, 1.204], [7.838, 0.648, 6.012], [0.92, 7.847, 6.569], [10.015, 1.497, 4.322], [6.982, 5.033, 7.664], [6.405, 2.442, 7.153], [10.197, 5.637, 7.393], [5.7, 5.037, 10.008], [0.293, 1.461, 0.07], [3.874, 7.401, 6.111], [4.78, 2.492, 4.678], [0.73, 10.359, 5.462], [0.581, 7.261, 1.171], [7.323, 2.685, 4.359], [8.077, 4.33, 0.098], [1.917, 9.681, 0.494], [9.74, 9.303, 0.825]], "Zr": [[3.859, 1.358, 3.199], [4.231, 9.35, 5.295]]}}, "run_times": ["melt and quench on the learned potential PET-MAD-S 1.6 (with VASP's single points, to correct its pressure), 6 runs (96 to 101 atoms): 6,547 to 9,695 s each on 4 vCPUs (AMD EPYC).", "r²SCAN+rVV10 relaxation in VASP, 6 runs (96 to 101 atoms): 281 to 577 s each on 16 vCPUs (AMD EPYC).", "r²SCAN response to a field in VASP, 4 runs (96 to 101 atoms): 1,040 to 1,860 s each on 16 vCPUs (AMD EPYC).", "r²SCAN+rVV10 force constants in VASP, 4 runs (96 to 101 atoms): 471 to 540 s each on 16 vCPUs (AMD EPYC, Intel Xeon).", "r²SCAN+rVV10 elastic constants in VASP, 6 runs (96 to 101 atoms): 698 to 1,400 s each on 16 vCPUs (AMD EPYC, Intel Xeon).", "HSE06 levels in VASP, 4 runs (96 to 101 atoms): 155 to 257 s each on 16 vCPUs (AMD EPYC, Intel Xeon).", "r²SCAN optical spectrum in VASP, 4 runs (96 to 101 atoms): 437 to 953 s each on 16 vCPUs (AMD EPYC, Intel Xeon)."]}